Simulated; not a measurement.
{"formula": "Pb3Te2I2", "space_group": "C2/m", "property": "effective masses", "method": {"name": "r²SCAN+rVV10 without spin–orbit coupling or phonons, as the bare bands' conductivity masses, averaged over each edge's carriers at 300 K", "program": "The DFT code and BoltzTraP2 26.3.1", "known_error": "In our tests on two lead chalcogenides, of whose gaps spin–orbit coupling takes much, masses without it were about four times the measured ones or more."}, "notes": ["A carrier's mass is the harmonic mean over directions.", "The distance to the next band is the least at one k-point, among the states within 0.1 eV of the edge.", "Coordinates of k are in the reciprocal axes of the conventional cell.", "The remaining notes are on the crystal's structure and ground state.", "Without spin–orbit coupling, the gap in r²SCAN+rVV10 of a compound of Pb, Bi or Po can be far wider than the real one, as it is in PbTe and Bi₂Te₃.", "With spin–orbit coupling a gap in r²SCAN+rVV10 is usually too narrow, so it needn't be nearer the real one than the gap without."], "caution": "Some of these results are doubtful; see the notes after them.", "values": {"electron_mass_mₑ": 0.3, "electron_masses_by_direction_mₑ": {"along b": 0.18, "at 12° from the normal to the bc plane": 0.3, "at 12° from c": 1.0}, "electron_density_of_states_mass_mₑ": 0.51, "effective_density_of_conduction_states_at_300_K_per_cm3": 9e+18, "conduction_bottom_at": "near k = (0.9, 0, 0.15)", "distance_to_the_next_conduction_band_eV": 0.27, "hole_mass_mₑ": 0.24, "hole_masses_by_direction_mₑ": {"along b": 0.11, "at 12° from a": 0.31, "at 12° from the normal to the ab plane": 6.2}, "hole_density_of_states_mass_mₑ": 0.59, "effective_density_of_valence_states_at_300_K_per_cm3": 1.1e+19, "valence_top_at": "zone-boundary point k = (1, 0, −0.5)", "distance_to_the_next_valence_band_eV": 0.5}, "structure": {"cell": {"a": 15.104, "b": 4.577, "c": 7.922, "beta": 98.75}, "sites": [["Pb", "2a", 0, 0, 0], ["Pb", "4i", 0.2554, 0, 0.7725], ["Te", "4i", 0.374, 0, 0.1263], ["I", "4i", 0.1162, 0, 0.3774]], "relaxed_in": "r²SCAN+rVV10", "starting_structure": "a calculated one from the Alexandria database"}, "ground_state": {"method": "r²SCAN+rVV10", "program": "dft", "energy_above_hull_meV_per_atom": 27, "magnetic_order": "none"}, "notes_on_the_results": {"notes": ["Spin–orbit coupling, which is left out, takes much of HSE06's gap, so the real masses may be far from these, and even several times lighter."]}, "run_times": {"this_property": ["r²SCAN+rVV10 single point with band energies, 2 runs (7 atoms, 36 k-points): 9 s (bands at 1 k-point) and 18 s (bands at 60 k-points) on 4 vCPUs (Intel Xeon).", "r²SCAN+rVV10 single point with band energies, 5 runs (7 atoms, 36 k-points): from 7 s (bands at 127 k-points) to 22 s (bands at 320 k-points) on 16 vCPUs (Intel Xeon), summing to 59 s.", "BoltzTraP2, band interpolation and Boltzmann transport (7 atoms, 4 bands, 682 irreducible k-points): 21 s on 4 vCPUs (AMD EPYC).", "Together these used 19 vCPU-minutes."]}}